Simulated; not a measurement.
{"formula": "La5Ti2O12", "space_group": "C2/m", "property": "magnetic ground state among collinear orders", "method": {"name": "r²SCAN", "program": "dft", "known_error": "On oxides and halides that come out as metals without a U in our tests, it told rightly whether a magnet has a net moment or is an antiferromagnet in 25 of 44, and gave moments to 32 of 38 that have no magnetic order."}, "notes": ["The moments are spins alone, and a site's is that within a sphere whose radius is about 0.4 of its atom's shortest bond.", "A label such as O1 counts that element's sites, in the structure's order.", "Without a U, r²SCAN can turn an insulating oxide or halide with moments into a metal.", "r²SCAN can give a metal moments that are too large, or that the real one lacks, and can choose the wrong order."], "caution": "Some of these results are doubtful; see the notes after them.", "structure": {"cell": {"a": 12.854, "b": 6.072, "c": 7.733, "beta": 107.28}, "sites": [["La", "2a", 0, 0, 0], ["La", "4i", 0.3053, 0, 0.6607], ["La", "4i", 0.3105, 0, 0.1464], ["Ti", "4h", 0, 0.2366, 0.5], ["O", "4i", 0.0016, 0, 0.6699], ["O", "4i", 0.4983, 0, 0.6699], ["O", "8j", 0.1554, 0.2482, 0.0789], ["O", "8j", 0.1567, 0.2636, 0.5775]], "relaxed_in": "r²SCAN", "starting_structure": "a calculated one from the Alexandria database"}, "values": {"magnetic_order": "ferromagnetic", "kind_of_order_is_decided_in_this_method": false, "net_moment_μB_per_formula_unit": 1.0, "magnetisation_T": 0.04, "site_moments_μB": {"O1": 0.03, "O2": 0.11, "O3": 0.1, "O4": 0.08}, "spin_polarisation_at_fermi_level_percent": -92, "whole_band_gap_of_the_insulating_spin_eV": 3.33, "list_of_orders": [{"order": "parallel spins", "energy_meV_per_magnetic_atom": 0}, {"order": "no moments", "energy_meV_per_magnetic_atom": 3.2}]}, "ground_state": {"method": "r²SCAN", "program": "dft", "energy_above_hull_meV_per_atom": 72}, "notes_on_the_results": {"notes": ["By their coarse meshes of k-points, the list's energies can be several meV off.", "The polarisation is averaged over about 0.1 eV, and is negative since it favours the minority spin.", "The magnetic order is undecided, since the lowest states are too close to rank with confidence. One of them has no moments, and the values are for another.", "This is the lowest state found from seven collinear starts. The list's distances and energies, per magnetic atom, are from rougher runs with fewer k-points, on the structure relaxed from parallel spins. With the full k-points, and relaxed only where that promised a gain, the best other state lies 3.1 meV per magnetic atom higher. The atoms that count as magnetic here are 5/6 of the O.", "It is a half-metal, with its gap in the majority spin. The polarisation's average reaches an edge of that gap, so the polarisation isn't a half-metal's 100% in the other spin, and the crystal may only be near one."]}}